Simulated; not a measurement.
{"material": "amorphous SiO₂/largely crystalline HfO₂ with an oxide layer of 75% Sm and 25% P", "family": "dipole layers between amorphous silica and largely crystalline hafnia", "design": {"dopant": "Sm", "codopant": "P", "share": 25}, "added_cations_1e14_per_cm2": {"P": 1.81, "Sm": 5.44}, "method": "Learned potentials made this structure. NEP89 quenched the two films, and PET-MAD relaxed them, and then, with every mass set to 25 u, melted the middle of the stack at 5000 K, held it at 3200 K for 4.5 ps, cooled it to 1400 K in 9 ps and then to 100 K, and relaxed it. r²SCAN in our DFT code at 500 eV (PAW, Γ point, dipole correction) then relaxed it for up to 12 steps, towards 0.12 eV/Å. Atoms tagged 0 stayed where the potentials put them, and those tagged 2 moved as one body. The undoped stacks' and crystalline oxides' values were calculated beforehand in our DFT code, with the same PAW files. A threshold shift is the vacuum step of a blank, which is the same stack with a layer of HfO₂, less this stack's. The learned potential is poor for open 4f shells, so it melted Y in place of Sm, and only the DFT relaxation tells the two apart. There Sm is trivalent, with its 4f electrons held in the core, so their levels are left out of the gap. In trials with P alone, no chain of bonds joined the silica to the hafnia in 3 of 16 cells. The shift of such a cell is that of two separate faces with the oxide between them, and not of a bonded gate stack.", "check_against_measurements": "This method missed its check: for six elements, differences between mean shifts were 0.32 V off, where 0.25 was allowed and predicting no change gives 0.44. That supports a large change's direction, and not its size. The other quantities are unchecked. No measured shift was compared for P. No measured shift was compared for Sm.", "limits": "There is no silicon channel, gate metal or fixed charge, and the layer was put at the interface by hand. The potentials have no explicit long-range electrostatics. PET-MAD's energies favour large dipoles more than r²SCAN's do, so it probably exaggerates differences between layers. The slab's free faces can set its gap. The melt's height is fixed by an assumed volume for each oxide, which the added thickness mostly repeats.", "note": "This is one small glass. Its step scatters from glass to glass by 0.6 to 1.2 V, depending on the layer, so only the mean of many is a prediction. A state's shares are as our DFT code divides it among the atoms, and another division would give other shares.", "caution": "Some of these results are doubtful; see the notes after them.", "zero_of_the_shifts": "The blank only adds HfO₂ to HfO₂, which should shift nothing, yet its vacuum step lies 0.26 ± 0.05 V from that of the stack with no layer, for an unknown cause. So the zero of these shifts is unsure by about that much, and those from the blank were mostly more negative than the measured ones.", "threshold_shift_of_all_cells_V": {"mean": -0.531, "standard_error": 0.08, "cells": 126, "mean_from_the_stack_with_no_layer": -0.278}, "r2SCAN": {"vacuum_step_hafnia_less_silica_eV": -0.727, "slab_gap_eV": 4.228, "highest_filled_state_shares": {"O": 0.94, "Si": 0.0, "Hf": 0.02, "Sm": 0.04, "P": 0.01}, "lowest_empty_state_shares": {"O": 0.39, "Si": 0.0, "Hf": 0.6, "Sm": 0.0, "P": 0.0}, "threshold_shift_V": -1.169, "largest_force_left_eV_per_angstrom": 0.118, "dopants": {"P": {"effective_coordination_number": 3.85, "oxygen_bond_angstrom": 1.539, "share_of_its_oxygens_on_Si": 0.12, "share_of_its_oxygens_on_Hf": 0.5}, "Sm": {"effective_coordination_number": 5.35, "oxygen_bond_angstrom": 2.328, "share_of_its_oxygens_on_Si": 0.17, "share_of_its_oxygens_on_Hf": 0.61}}, "Si_O_Si_bridges": 46, "oxygens_on_one_Si": 4, "O_O_bonds": 0}, "structure_from_the_learned_potentials": {"cell_angstrom": [10.5, 10.5, 30.0], "elements": "O O O O Si Si O Si Si Si Si O O Si O O O O Si O O O Si O O O Si Si O Si Si Si Si O O O O Si O O O Si O Si O O O O Si O O O O O O Si Si O Si O O O O O Si O O O O Si O O Hf O O O O O O O O O O O O O O Hf O Hf O Hf O O Hf O O O O O Hf Hf O Hf O O O O O Hf O Hf Hf Hf O Hf O Hf O Hf O O O O O O Hf Hf Hf O Hf O O O Hf Hf Hf O O O O Hf Hf O O Sm O O O O O Sm O Sm O O Sm O O O P O Sm Sm P O", "tags": "1110011010111111010010010010010001010111011110111000001101001110101001011121111211222112221122121211212122222221122212121212111222121121211211121111111111111111111111", "positions_angstrom": [[10.258, 4.618, 9.342], [0.611, 5.268, 14.122], [1.748, 3.092, 13.459], [1.158, 9.436, 7.505], [10.282, 9.322, 8.311], [6.975, 6.011, 12.626], [1.619, 8.954, 11.695], [3.871, 9.848, 6.819], [0.49, 2.016, 13.483], [7.702, 5.45, 6.77], [3.748, 0.24, 9.7], [4.209, 6.634, 11.053], [1.313, 4.659, 11.451], [8.766, 8.536, 13.374], [3.051, 0.109, 12.942], [9.597, 2.791, 13.079], [6.388, 6.367, 6.571], [0.598, 0.917, 12.284], [8.786, 3.986, 9.164], [4.925, 8.612, 6.649], [0.784, 6.887, 10.259], [4.45, 1.598, 9.14], [5.206, 7.167, 7.332], [8.122, 10.04, 13.083], [5.641, 7.363, 8.897], [8.546, 9.056, 5.731], [4.152, 6.623, 12.677], [4.771, 2.083, 7.627], [7.656, 3.997, 6.036], [1.055, 5.299, 9.994], [1.164, 9.407, 5.893], [3.706, 4.853, 8.227], [9.131, 0.048, 6.134], [4.935, 4.886, 9.324], [3.899, 6.18, 7.292], [8.334, 3.491, 10.637], [9.299, 10.493, 7.764], [8.272, 3.222, 12.24], [5.59, 10.472, 13.213], [4.526, 7.28, 16.341], [9.624, 7.906, 7.85], [0.341, 8.246, 10.999], [2.984, 5.652, 13.199], [7.017, 0.679, 13.338], [4.549, 9.909, 10.873], [0.422, 7.996, 5.485], [2.356, 0.664, 10.408], [6.773, 6.133, 11.003], [5.441, 6.252, 10.064], [3.931, 3.467, 7.395], [6.352, 2.299, 7.495], [4.395, 0.877, 6.584], [0.125, 0.099, 5.427], [2.744, 9.601, 5.634], [7.043, 1.336, 14.876], [1.85, 0.055, 11.821], [9.46, 7.758, 6.215], [9.711, 8.11, 12.123], [7.792, 2.586, 6.841], [8.871, 6.288, 5.995], [7.757, 4.615, 12.944], [7.221, 1.98, 12.4], [7.642, 7.317, 13.319], [8.246, 1.367, 5.852], [4.367, 9.732, 12.497], [8.867, 2.793, 8.053], [2.257, 2.786, 16.965], [2.251, 5.004, 8.926], [7.91, 5.144, 8.376], [1.623, 4.725, 13.05], [3.472, 9.816, 8.407], [10.363, 9.342, 9.902], [2.078, 2.672, 18.986], [8.799, 7.323, 18.786], [1.434, 9.519, 24.57], [5.626, 9.606, 20.76], [2.442, 5.749, 17.112], [0.992, 7.757, 18.88], [5.92, 4.224, 18.811], [6.677, 6.02, 24.572], [3.102, 9.469, 20.787], [3.399, 4.278, 18.918], [1.749, 7.768, 22.753], [9.492, 9.524, 24.52], [9.488, 6.028, 24.527], [5.379, 9.34, 17.542], [0.44, 2.357, 20.247], [5.529, 0.771, 24.141], [4.279, 4.278, 22.56], [8.121, 6.024, 23.051], [0.454, 5.992, 20.626], [4.734, 7.812, 20.542], [4.279, 0.771, 22.555], [7.005, 4.273, 22.757], [7.203, 5.972, 19.262], [7.004, 0.772, 22.756], [3.182, 6.101, 20.809], [4.235, 6.031, 24.518], [8.46, 4.19, 18.867], [9.718, 2.916, 16.43], [5.533, 4.272, 24.144], [4.501, 0.777, 20.462], [7.003, 7.773, 22.759], [4.605, 4.266, 20.523], [1.752, 0.771, 22.753], [9.531, 0.772, 22.566], [9.491, 2.522, 24.522], [6.678, 9.523, 24.573], [1.75, 4.275, 22.747], [2.867, 9.52, 23.037], [4.236, 9.523, 24.51], [9.706, 0.768, 20.505], [1.953, 9.547, 18.974], [0.286, 0.77, 24.148], [9.53, 4.275, 22.568], [5.529, 7.772, 24.145], [0.862, 0.302, 17.721], [0.287, 4.271, 24.148], [5.724, 5.952, 20.743], [0.284, 7.769, 24.151], [0.426, 9.689, 20.336], [1.433, 6.017, 24.571], [8.395, 9.499, 20.748], [1.434, 2.524, 24.564], [8.455, 5.939, 20.921], [3.135, 2.58, 20.872], [7.107, 2.526, 19.319], [2.87, 6.022, 23.039], [8.119, 9.522, 23.049], [4.236, 2.523, 24.509], [9.855, 4.265, 20.376], [6.678, 2.522, 24.568], [8.591, 1.031, 18.896], [3.125, 0.848, 18.908], [8.121, 2.522, 23.047], [9.905, 7.736, 20.355], [2.868, 2.524, 23.035], [5.694, 2.556, 20.801], [8.42, 2.567, 20.948], [9.532, 7.769, 22.567], [6.343, 7.784, 19.265], [1.978, 5.994, 19.087], [7.07, 9.669, 18.992], [4.278, 7.771, 22.557], [9.349, 8.618, 14.843], [8.07, 4.224, 16.51], [3.68, 7.807, 18.697], [5.495, 5.93, 13.286], [8.135, 9.584, 17.301], [4.748, 1.329, 16.006], [2.952, 9.256, 16.931], [0.806, 4.526, 16.185], [0.597, 1.176, 14.871], [8.458, 7.548, 16.553], [5.838, 3.57, 15.591], [9.54, 5.727, 16.407], [4.581, 5.126, 16.956], [4.184, 8.218, 13.043], [0.773, 4.353, 18.784], [5.973, 0.87, 19.039], [4.225, 8.418, 17.277], [7.038, 2.131, 17.106], [9.461, 0.794, 16.675], [2.481, 0.867, 16.127], [6.046, 2.062, 15.913], [6.841, 6.006, 17.159]]}, "structure_after_r2SCAN": {"cell_angstrom": [10.5, 10.5, 30.0], "elements": "O O O O Si Si O Si Si Si Si O O Si O O O O Si O O O Si O O O Si Si O Si Si Si Si O O O O Si O O O Si O Si O O O O Si O O O O O O Si Si O Si O O O O O Si O O O O Si O O Hf O O O O O O O O O O O O O O Hf O Hf O Hf O O Hf O O O O O Hf Hf O Hf O O O O O Hf O Hf Hf Hf O Hf O Hf O Hf O O O O O O Hf Hf Hf O Hf O O O Hf Hf Hf O O O O Hf Hf O O Sm O O O O O Sm O Sm O O Sm O O O P O Sm Sm P O", "tags": "1110011010111111010010010010010001010111011110111000001101001110101001011121111211222112221122121211212122222221122212121212111222121121211211121111111111111111111111", "positions_angstrom": [[10.25, 4.629, 9.339], [0.372, 5.543, 13.776], [1.51, 3.26, 13.573], [1.158, 9.436, 7.505], [10.282, 9.322, 8.311], [6.891, 6.078, 12.649], [1.509, 9.056, 11.738], [3.871, 9.848, 6.819], [0.336, 2.098, 13.406], [7.702, 5.45, 6.77], [3.713, 0.255, 9.682], [4.156, 6.662, 11.064], [1.394, 4.583, 11.363], [8.688, 8.64, 13.27], [2.968, 0.228, 12.878], [9.416, 2.825, 13.041], [6.388, 6.367, 6.571], [0.562, 1.136, 12.113], [8.786, 3.986, 9.164], [4.925, 8.612, 6.649], [0.805, 6.89, 10.302], [4.45, 1.598, 9.14], [5.206, 7.167, 7.332], [8.018, 10.074, 12.773], [5.641, 7.363, 8.897], [8.546, 9.056, 5.731], [4.052, 6.677, 12.69], [4.771, 2.083, 7.627], [7.656, 3.997, 6.036], [1.056, 5.306, 9.973], [1.164, 9.407, 5.893], [3.706, 4.853, 8.227], [9.131, 0.048, 6.134], [4.916, 4.904, 9.344], [3.899, 6.18, 7.292], [8.261, 3.568, 10.621], [9.299, 10.493, 7.764], [8.109, 3.266, 12.202], [5.513, 10.439, 13.151], [4.183, 7.263, 16.119], [9.624, 7.906, 7.85], [0.31, 8.255, 11.009], [2.916, 5.664, 13.212], [6.919, 0.684, 13.162], [4.466, 9.904, 10.856], [0.422, 7.996, 5.485], [2.296, 0.684, 10.322], [6.717, 6.196, 11.03], [5.392, 6.282, 10.082], [3.931, 3.467, 7.395], [6.352, 2.299, 7.495], [4.395, 0.877, 6.584], [0.125, 0.099, 5.427], [2.744, 9.601, 5.634], [6.989, 1.289, 14.711], [1.764, 0.161, 11.756], [9.46, 7.758, 6.215], [9.632, 8.088, 12.076], [7.792, 2.586, 6.841], [8.871, 6.288, 5.995], [7.599, 4.636, 12.964], [7.049, 2.026, 12.266], [7.593, 7.37, 13.356], [8.246, 1.367, 5.852], [4.241, 9.767, 12.473], [8.867, 2.793, 8.053], [2.152, 2.894, 16.763], [2.251, 5.004, 8.926], [7.91, 5.144, 8.376], [1.499, 4.84, 12.956], [3.472, 9.816, 8.407], [10.341, 9.338, 9.896], [1.735, 2.696, 18.772], [8.463, 7.297, 18.52], [1.083, 9.543, 24.346], [5.275, 9.626, 20.536], [2.07, 5.839, 16.937], [0.641, 7.795, 18.696], [5.557, 4.194, 18.607], [6.326, 6.045, 24.349], [2.76, 9.505, 20.559], [3.027, 4.338, 18.75], [1.398, 7.793, 22.53], [9.141, 9.548, 24.297], [9.137, 6.052, 24.304], [4.967, 9.323, 17.37], [0.091, 2.373, 20.021], [5.178, 0.795, 23.918], [3.928, 4.302, 22.336], [7.77, 6.048, 22.827], [0.095, 6.008, 20.408], [4.411, 7.803, 20.33], [3.928, 0.795, 22.332], [6.653, 4.297, 22.534], [6.857, 5.967, 19.018], [6.652, 0.796, 22.533], [2.839, 6.137, 20.63], [3.884, 6.055, 24.295], [8.121, 4.196, 18.628], [9.471, 2.917, 16.192], [5.182, 4.297, 23.921], [4.157, 0.798, 20.238], [6.652, 7.797, 22.536], [4.269, 4.27, 20.318], [1.401, 0.795, 22.529], [9.18, 0.797, 22.343], [9.14, 2.546, 24.298], [6.326, 9.547, 24.349], [1.398, 4.299, 22.524], [2.516, 9.544, 22.813], [3.885, 9.548, 24.286], [9.361, 0.792, 20.29], [1.595, 9.575, 18.802], [-0.065, 0.795, 23.924], [9.179, 4.299, 22.344], [5.177, 7.796, 23.922], [0.572, 0.404, 17.594], [-0.064, 4.296, 23.925], [5.387, 5.95, 20.51], [-0.067, 7.794, 23.928], [0.072, 9.713, 20.14], [1.082, 6.042, 24.348], [8.047, 9.503, 20.533], [1.082, 2.549, 24.341], [8.103, 5.964, 20.686], [2.782, 2.594, 20.633], [6.768, 2.537, 19.107], [2.518, 6.046, 22.816], [7.768, 9.547, 22.826], [3.885, 2.547, 24.286], [9.503, 4.278, 20.138], [6.326, 2.546, 24.345], [8.219, 1.016, 18.705], [2.817, 0.874, 18.658], [7.77, 2.546, 22.824], [9.528, 7.749, 20.115], [2.517, 2.548, 22.811], [5.358, 2.562, 20.607], [8.078, 2.595, 20.727], [9.18, 7.794, 22.343], [6.025, 7.793, 19.061], [1.625, 6.033, 18.917], [6.699, 9.706, 18.814], [3.927, 7.795, 22.334], [9.176, 8.924, 14.748], [7.741, 4.209, 16.133], [3.354, 7.713, 18.505], [5.418, 6.048, 13.318], [7.706, 9.606, 17.108], [4.62, 1.12, 15.684], [2.551, 9.167, 16.767], [0.526, 4.593, 15.901], [0.416, 1.143, 14.689], [7.957, 7.592, 16.244], [5.542, 3.417, 15.228], [9.19, 5.802, 16.053], [4.169, 5.001, 16.735], [3.998, 8.271, 13.036], [0.432, 4.367, 18.56], [5.601, 0.904, 18.809], [3.85, 8.36, 17.092], [6.733, 2.116, 16.902], [9.162, 0.722, 16.4], [2.326, 0.859, 15.969], [5.84, 1.967, 15.658], [6.444, 5.946, 16.935]]}, "notes_on_the_results": {"known_limit": "Where our DFT code holds a lanthanide's 4f shell in the core, it uses pslibrary's PAW files with an added f projector. That projector was set by agreement with VASP, so a repeat in VASP isn't wholly independent. "}, "run_times": ["melt and quench of 2 cells with the learned potential PET-MAD, 64 runs (166 atoms): 2,978 to 6,451 s each on 4 vCPUs (AMD EPYC, Intel Xeon).", "r²SCAN relaxation in our DFT code, 128 runs (166 atoms): 169 to 1,270 s each on 16 vCPUs (AMD EPYC, Intel Xeon).", "HSE06 single point in our DFT code, 3 runs (166 atoms): 434 to 578 s each on 16 vCPUs (AMD EPYC)."]}